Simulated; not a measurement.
{"formula": "Cr2AlC", "space_group": "P6_3/mmc", "property": "sound speeds, the Debye temperature, and rough estimates of the thermal conductivity", "method": {"name": "Christoffel's equation for sound, starting from the crystal as relaxed in rVV10", "program": "VASP 6.6.1", "run_in": "rVV10", "by_quantity": ["Debye temperature, longitudinal speed of sound, transverse speed of sound: rVV10, from the elastic constants"], "in_general": "The elastic constants, from strained cells in the ground state's own method, give the speeds and the Debye temperature. Cahill's model gives the conductivity of a glass, and Slack's formula a rough one for the crystal, with no scattering calculated and the anharmonicity guessed from Poisson's ratio. In our test on 51 measured crystals, with r²SCAN's elastic constants, Slack's was typically off by a factor of 2.6, either way. The ground state's own program gives the stresses. Our own scripts fit the elastic constants to them, and apply the published formulas."}, "values": {"longitudinal_sound_speed_of_a_polycrystal_in_km/s": 8.12, "shear_sound_speed_of_a_polycrystal_in_km/s": 4.96, "Debye_mean_of_the_sound_speeds_in_km/s": 5.47, "highest_sound_speed_in_any_direction_in_km/s": 8.21, "lowest_sound_speed_in_any_direction_in_km/s": 4.8, "acoustic_impedance_of_a_polycrystal_in_MRayl": 42.8, "Debye_temperature_from_the_elastic_constants_in_K": 727, "least_lattice_thermal_conductivity_at_300_K_by_Cahill's_model_in_W/(m_K)": 1.47, "lattice_thermal_conductivity_at_300_K_by_Slack's_formula_in_W/(m_K)": null}, "structure": {"cell": {"a": 2.856, "c": 12.759}, "sites": [["Cr", "4f", "1/3", "2/3", 0.5854], ["Al", "2c", "1/3", "2/3", 0.25], ["C", "2a", 0, 0, 0]], "relaxed_in": "rVV10", "starting_structure": "a calculated one from the Materials Project"}, "notes_on_the_results": {"notes": ["Sound, from the elastic constants by VASP's rVV10: in a polycrystal 8.12 km/s lengthwise and 4.96 in shear, from a bulk modulus of 175 GPa, a shear modulus of 129 GPa and a density of 5.27 g/cm³. Its acoustic impedance is 42.8 MRayl.", "The three waves' speeds in km/s are 8.02, 5.04 and 5.00 along a; 8.14, 5.00 and 5.00 along c. Over all directions they range from 4.80 to 8.21.", "Debye temperature: 727 K, from a mean speed of 5.47 km/s, which is over the single crystal's directions and weights the slowest waves most.", "Cahill's model gives 1.47 W/(m K) at 300 K for the conductivity that its lattice would have as a glass, which is roughly the least that it could have.", "In rVV10 it is a metal, whose electrons carry and scatter heat, so Slack's estimate is left out."]}, "run_times": {"this_calculation": ["The learned potential PET-OMat, finite-difference Hessian to precondition DFT's relaxation, 7 runs (16 atoms): 9 to 14 s each on 4 vCPUs (Intel Xeon), summing to 76 s.", "VASP, rVV10 relaxation in a fixed cell for the elastic constants, 7 runs (16 atoms, 1,200 k-points, spin-polarised): from 14 min (2 steps) to 1.7 h (3 steps) on 32 vCPUs, summing to 7.2 h.", "Together these used 232 vCPU-hours."]}}